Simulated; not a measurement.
{"formula": "Tl3AsS4", "space_group": "Pnma", "property": "relaxed structure and ground state", "method": {"name": "r²SCAN-L", "program": "VASP 6.6.1", "in_general": "The crystal is relaxed with density functional theory in VASP, a plane-wave PAW code, using r²SCAN-L, a meta-GGA functional that takes the density's Laplacian in place of the orbitals' kinetic energy, with spin. DFT starts from a learned potential's guess (PET-MAD or PET-OMat) where that lies near the starting structure, and from the starting structure too where the guess goes far. A few collinear magnetic orders are tried wherever a moment survives, and the relaxation keeps the starting symmetry unless such an order lowers it. All this is at 0 K, for perfectly ordered crystals, without zero-point energy, spin–orbit coupling, a Hubbard U or long-range dispersion forces. VASP gives the energies, forces and stresses, and our own optimiser moves the atoms and the cell, with the stress corrected for the finite cutoff. With moments it converges badly in VASP at these settings. In our tests on 16 small magnets a tenth of its runs failed, and only four crystals had a result after four or more hours on 16 CPUs. Four elements that it doesn't take here converged in it to energies that seem too low by over 0.1 eV per atom, and a compound could do the same.", "caveats": ["Spin–orbit coupling, which is left out, may narrow this gap. In our tests on 202 insulators with thallium, pooled over methods from PBE and r²SCAN to hybrids and G₀W₀, it took 0.15 eV off the gap in the median, and up to 1.0.", "In our tests this functional took one or more elements, which it isn't run on, to energies that seem too low by over 0.1 eV per atom. A compound could do the same."]}, "values": {"volume_Å3_per_atom": 28.83, "density_g_per_cm3": 5.88, "formation_energy_eV_per_atom": -0.4, "band_gap_eV": 1.8, "least_direct_gap_eV": 1.85, "magnetic_order": "none"}, "structure": {"cell": {"a": 9.072, "b": 11.007, "c": 9.238}, "sites": [["Tl", "4c", 0.1092, 0.25, 0.1069], ["Tl", "8d", 0.0651, 0.552, 0.3041], ["As", "4c", 0.2206, 0.25, 0.5255], ["S", "4c", 0.1932, 0.25, 0.7624], ["S", "4c", 0.5008, 0.25, 0.0692], ["S", "8d", 0.1561, 0.5879, 0.9653]], "relaxed_in": "r²SCAN-L", "starting_structure": "a measured one from the Crystallography Open Database", "before_relaxation": {"space_group": "Pnma", "cell": {"a": 8.894, "b": 10.855, "c": 9.079}, "sites": [["Tl", "4c", 0.1163, 0.25, 0.1094], ["Tl", "8d", 0.0612, 0.5494, 0.3042], ["As", "4c", 0.2193, 0.25, 0.5256], ["S", "4c", 0.194, 0.25, 0.7662], ["S", "4c", 0.496, 0.25, 0.068], ["S", "8d", 0.1557, 0.5869, 0.9646]]}}, "measured": ["Measured at an unlisted temperature: a = 8.894 Å, b = 10.855 Å and c = 9.079 Å (Wilson et al., American Mineralogist 78, 1096, 1993; COD 9001566). The relaxed volume is 5.2% larger. In the measured cell, the relaxed fractional coordinates put every atom within 0.07 Å of its measured place."], "notes_on_the_results": {"notes": ["Relaxed Tl₃AsS₄: space group Pnma, 32 atoms in the primitive cell, 28.83 Å³ per atom, 5.88 g/cm³", "Neighbours: Tl1 has 5 S at 3.07 to 3.57 Å [2 more S at 3.97 Å]. Tl2 has 7 S at 3.12 to 3.57 Å. As has 4 S (3 at 2.18 and 1 at 2.20 Å) [AsS₄ tetrahedron]. S1 has 1 As at 2.20 Å and 5 Tl (2 at 3.12, 2 at 3.26 and 1 at 3.27 Å). S2 has 1 As at 2.18 Å and 6 Tl (1 at 3.15, 2 at 3.33 and 3 at 3.57 Å). S3 has 1 As at 2.18 Å and 4 Tl at 3.07 to 3.55 Å. The shortest Tl–As distance is 3.73 Å and Tl–Tl 3.81 Å.", "Formation energy: −0.400 eV per atom, from hcp Tl (space group P6_3/mmc), grey As (space group R-3m) and orthorhombic S₈ (space group Fddd).", "Magnetism: no moments survive from a start with parallel spins.", "Band gap (r²SCAN-L): 1.80 eV, indirect, from the zone-boundary point k = (0, 0, 0.5) to a point near k = (0.17, 0, 0). The least direct gap is 1.85 eV, at a point near k = (0, 0, 0.17). Spin–orbit coupling, which is left out, may narrow this gap. In our tests on 202 insulators with thallium, pooled over methods from PBE and r²SCAN to hybrids and G₀W₀, it took 0.15 eV off the gap in the median, and up to 1.0. Here k is in the reciprocal axes of the conventional cell."]}, "run_times": {"this_calculation": ["The learned potential PET-MAD, first guess at the structure, which DFT may not use (32 atoms): 12 s on 4 vCPUs (Intel Xeon).", "VASP, r²SCAN-L single point (32 atoms, 8 k-points, spin-polarised, light settings): 27 min on 16 vCPUs (AMD EPYC).", "The learned potential PET-OMat, finite-difference Hessian to precondition DFT's relaxation, 2 runs (32 atoms): 10 to 13 s each on 4 vCPUs (AMD EPYC).", "VASP, r²SCAN-L relaxation (32 atoms, 8 k-points, 5 steps): 39 min on 16 vCPUs (AMD EPYC).", "VASP, r²SCAN-L relaxation (32 atoms, 36 k-points, 3 steps): 33 min on 32 vCPUs (AMD EPYC).", "VASP, r²SCAN-L single point with band energies (32 atoms, 18 k-points, bands at 80 k-points): 45 min on 16 vCPUs (Intel Xeon).", "Together these used 48 vCPU-hours."]}}